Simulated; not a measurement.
{"material": "amorphous Al₂₅Pb₁₆Si₇Te₅₂ oxide", "family": "optical oxide films and glasses", "design": {"base": "Te", "second": "Al", "second_percent": 25, "third": "Si", "third_percent": 7, "fourth": "Pb", "fourth_percent": 16}, "nominal_atomic_percent": {"Al": 9.21, "O": 63.17, "Pb": 5.89, "Si": 2.58, "Te": 19.15}, "method": "One cell of this glass, which learned potentials quenched from the melt and DFT then relaxed. One cell's values scatter about the glass's. Springs kept the hot anions from pairing. So fast a quench leaves more disorder than a real glass has, and the composition may really crystallise or unmix. VASP then calculated the cells in r²SCAN+rVV10 at one k-point, without spin. A cell counts as relaxed if no force is over 0.15 eV/Å. A learned potential proposes how the ions follow a strain or a field, and directions in which it slides are pinned. That can leave one cell's modulus a fifth too high. The moduli are Voigt's averages, an upper bound. Neighbours are counted within 1.32 times the cation's usual distance to its three nearest anions, and their means are over the cations. The mean bond length averages each kind of bond's median. The formation energy is from the elements' crystals and molecules, whose runs had their own cutoff and k-meshes, with no correction. The electrons' responses are plain r²SCAN's. The spectrum is of independent electrons on a finer mesh, with the empty bands raised by HSE06's shift. Tauc's line is fitted where α is 30,000 to 200,000 per cm, and no gap is given where it ends well below the cells' lowest transitions. The index is at 633 nm, from ε∞ in a finite field, with that spectrum's dispersion.", "check_against_measurements": {"summary": "Against measurements on dense films and bulk glasses of oxides and oxynitrides, this method's mean error, and its root-mean-square error in a change, were: density 1% low and 5% (45 cases); Young's modulus 18% low and 21% (29 cases); index 1% high and 3% (34 cases); dielectric constant κ 3% low and 37% (76 cases); Tauc gap 13% low and 23% (31 cases, and 1 with no value). Over amorphous materials of all sorts, they were 1% high and 2% for 50 bond lengths, and 1% high and 13% for 53 coordination numbers. No formation energy or thermal conductivity was compared.", "properties": {"density": {"bar": "met", "least_change_taken_as_resolved": "12%"}, "Young's modulus": {"bar": "missed, with an error in a change of 21% (23% among films), against a bar of 11% and 64% for predicting no change", "least_change_taken_as_resolved": "26%"}, "refractive index": {"bar": "missed, with an error in a change of 4.1% among films, against a bar of 3.5% and 19% for predicting no change", "least_change_taken_as_resolved": "7%"}, "dielectric constant κ": {"bar": "missed, with an error in a change of 37% (45% among films), against a bar of 15% and 90% for predicting no change", "least_change_taken_as_resolved": "57%"}, "Tauc gap": {"bar": "missed, with an error in a change of 23%, against a bar of 9% and 39% for predicting no change", "least_change_taken_as_resolved": "26%"}, "mean bond length": {"bar": "missed, with an error in a change of 2.7% among films, against a bar of 2% and 22% for predicting no change", "least_change_taken_as_resolved": "4%"}, "mean coordination number": {"bar": "missed, with an error in a change of 13% (15% among films), against a bar of 10% and 69% for predicting no change", "least_change_taken_as_resolved": "17%"}}}, "atoms_in_the_cell": {"Al": 8, "O": 62, "Pb": 6, "Si": 3, "Te": 19}, "density_g_per_cm3": 5.397, "youngs_modulus_gpa": 46.876, "mean_coordination": 4.278, "mean_bond_length_angstrom": 2.015, "formation_energy_ev_per_atom": -1.74, "static_dielectric_constant": 13.86, "refractive_index": 2.021, "tauc_gap_ev": 3.809, "bulk_modulus_gpa": 36.202, "shear_modulus_gpa": 18.251, "electronic_dielectric_constant": 3.888, "hse06_gap_between_levels_at_gamma_ev": 3.973, "failures": [], "structure_from_the_learned_potential": {"cubic_cell_side_angstrom": 11.427, "positions_angstrom": {"Al": [[1.13, 9.261, 0.708], [11.314, 7.735, 4.058], [6.157, 6.434, 7.099], [7.411, 10.887, 6.737], [6.837, 1.612, 11.331], [6.361, 2.685, 3.243], [2.246, 5.673, 3.733], [11.295, 8.889, 9.185]], "O": [[0.813, 6.563, 3.188], [2.443, 0.713, 10.99], [8.154, 9.459, 7.305], [4.974, 1.657, 11.323], [0.007, 2.475, 10.907], [1.472, 4.848, 5.176], [10.213, 10.66, 2.797], [3.071, 1.276, 3.863], [10.831, 3.485, 3.68], [7.78, 3.552, 7.52], [3.127, 10.568, 8.235], [9.293, 5.268, 4.804], [9.55, 7.927, 3.94], [1.164, 11.015, 6.506], [7.659, 10.788, 4.986], [5.929, 2.1, 4.977], [2.102, 3.983, 2.909], [6.795, 1.896, 9.512], [8.68, 1.699, 11.178], [9.745, 4.031, 0.824], [0.855, 9.875, 10.484], [5.412, 5.217, 8.212], [1.518, 4.978, 9.513], [2.71, 6.508, 7.14], [5.725, 8.5, 0.529], [5.06, 7.572, 6.448], [5.304, 4.097, 3.286], [2.953, 9.014, 6.098], [10.973, 1.688, 7.363], [1.184, 8.816, 7.996], [9.728, 1.11, 4.574], [3.878, 5.105, 10.765], [5.823, 5.662, 1.196], [7.842, 9.646, 2.542], [4.283, 10.585, 0.936], [10.602, 5.122, 7.376], [7.687, 4.885, 10.802], [3.745, 1.223, 6.42], [10.885, 0.145, 0.222], [5.737, 10.999, 7.217], [0.85, 1.595, 2.403], [3.903, 4.228, 6.047], [0.743, 9.221, 4.118], [6.935, 11.221, 0.186], [3.237, 6.882, 4.574], [6.913, 2.896, 1.322], [3.358, 5.961, 2.236], [3.397, 3.051, 8.662], [2.381, 8.025, 0.63], [11.15, 8.378, 1.25], [8.339, 0.79, 7.432], [6.495, 5.11, 5.933], [10.673, 10.605, 8.68], [9.622, 8.155, 9.084], [0.403, 7.332, 9.961], [7.385, 7.113, 8.125], [8.082, 3.103, 3.601], [5.487, 1.152, 2.738], [8.474, 7.239, 1.383], [1.61, 10.479, 1.903], [7.304, 9.124, 9.868], [11.29, 7.201, 5.747]], "Pb": [[0.596, 6.309, 1.022], [3.976, 8.311, 2.181], [9.265, 9.389, 0.427], [2.579, 7.323, 9.634], [10.576, 5.44, 9.635], [5.968, 6.344, 10.36]], "Si": [[3.521, 7.482, 6.011], [2.073, 9.842, 7.161], [8.108, 8.5, 8.582]], "Te": [[3.708, 0.946, 1.105], [9.713, 6.386, 6.312], [7.926, 4.654, 1.216], [0.642, 10.973, 3.454], [10.181, 2.058, 0.871], [5.72, 10.005, 10.85], [8.529, 0.07, 3.462], [8.472, 2.248, 8.687], [10.664, 11.373, 6.912], [9.413, 3.244, 4.934], [7.911, 7.811, 3.061], [5.68, 3.742, 6.978], [2.245, 4.629, 6.871], [1.236, 2.663, 3.921], [0.669, 0.493, 10.219], [4.691, 0.677, 4.579], [4.409, 4.491, 1.671], [2.702, 3.695, 10.261], [4.385, 0.593, 8.065]]}}, "structure_relaxed_by_dft": {"cubic_cell_side_angstrom": 11.513, "positions_angstrom": {"Al": [[1.124, 9.288, 0.705], [11.336, 7.73, 4.076], [6.183, 6.582, 7.161], [7.453, 11.069, 6.779], [6.921, 1.584, 11.436], [6.429, 2.691, 3.272], [2.248, 5.709, 3.747], [11.379, 8.96, 9.266]], "O": [[0.819, 6.611, 3.193], [2.492, 0.689, 11.09], [8.22, 9.725, 7.503], [5.041, 1.646, 11.429], [0.017, 2.437, 10.978], [1.522, 4.889, 5.208], [10.277, 10.724, 2.785], [3.135, 1.425, 3.877], [10.902, 3.427, 3.706], [7.802, 3.724, 7.736], [3.154, 10.659, 8.228], [9.401, 5.188, 4.88], [9.573, 7.831, 3.872], [1.144, 11.102, 6.567], [7.744, 10.856, 5.038], [5.98, 2.106, 5.001], [2.072, 4.013, 2.919], [6.866, 1.896, 9.627], [8.777, 1.626, 11.304], [9.82, 3.991, 0.803], [0.875, 9.929, 10.573], [5.445, 5.351, 8.271], [1.579, 5.028, 9.588], [2.699, 6.571, 7.171], [5.739, 8.558, 0.539], [5.036, 7.662, 6.487], [5.378, 4.111, 3.294], [2.904, 9.079, 6.118], [11.04, 1.673, 7.466], [1.179, 8.903, 8.066], [9.822, 1.045, 4.584], [3.923, 5.171, 10.861], [5.882, 5.699, 1.226], [7.929, 9.691, 2.585], [4.327, 10.669, 0.958], [10.725, 5.146, 7.442], [7.749, 4.864, 10.893], [3.785, 1.279, 6.461], [11.033, 0.127, 0.235], [5.758, 11.118, 7.223], [0.886, 1.573, 2.412], [3.967, 4.349, 6.105], [0.591, 9.268, 4.184], [6.972, 11.279, 0.22], [3.21, 6.952, 4.597], [7.004, 2.897, 1.324], [3.413, 5.977, 2.291], [3.518, 3.169, 8.731], [2.373, 8.043, 0.628], [11.215, 8.409, 1.213], [8.27, 0.993, 7.382], [6.562, 5.243, 6.016], [10.789, 10.7, 8.771], [9.681, 8.287, 9.182], [0.399, 7.378, 10.005], [7.41, 7.315, 8.148], [8.164, 3.05, 3.636], [5.527, 1.175, 2.755], [8.499, 7.33, 1.292], [1.587, 10.46, 1.951], [7.356, 9.183, 10.029], [11.298, 7.181, 5.755]], "Pb": [[0.588, 6.35, 1.019], [3.975, 8.359, 2.183], [9.331, 9.49, 0.411], [2.585, 7.366, 9.683], [10.722, 5.429, 9.699], [6.067, 6.394, 10.49]], "Si": [[3.498, 7.555, 6.037], [2.063, 9.917, 7.207], [8.164, 8.657, 8.69]], "Te": [[3.771, 0.948, 1.109], [9.766, 6.328, 6.364], [8.029, 4.615, 1.203], [0.599, 10.988, 3.466], [10.295, 2.01, 0.862], [5.763, 10.072, 10.961], [8.594, 0.027, 3.497], [8.488, 2.306, 8.747], [10.76, 11.45, 7.007], [9.507, 3.17, 4.955], [7.942, 7.834, 2.985], [5.737, 3.887, 7.058], [2.287, 4.69, 6.886], [1.273, 2.641, 3.912], [0.727, 0.467, 10.318], [4.715, 0.737, 4.588], [4.477, 4.539, 1.7], [2.784, 3.761, 10.325], [4.406, 0.598, 8.077]]}}, "run_times": ["melt and quench on the learned potential PET-MAD-S 1.6 (with VASP's single points, to correct its pressure), 6 runs (98 to 103 atoms): 4,044 to 4,830 s each on 4 vCPUs (Intel Xeon).", "r²SCAN+rVV10 relaxation in VASP, 6 runs (98 to 103 atoms): 475 to 1,929 s each on 16 vCPUs (AMD EPYC, Intel Xeon).", "r²SCAN response to a field in VASP, 4 runs (98 to 103 atoms): 609 to 1,631 s each on 16 vCPUs (AMD EPYC, Intel Xeon).", "r²SCAN response to a field in VASP (again, by damped steps, as the Born charges had missed their sum rule), 3 runs (100 to 103 atoms): 1,778 to 2,559 s each on 16 vCPUs (AMD EPYC, Intel Xeon).", "r²SCAN+rVV10 force constants in VASP, 4 runs (98 to 103 atoms): 415 to 801 s each on 16 vCPUs (AMD EPYC, Intel Xeon).", "r²SCAN+rVV10 elastic constants in VASP, 6 runs (98 to 103 atoms): 687 to 1,783 s each on 16 vCPUs (AMD EPYC).", "HSE06 levels in VASP, 4 runs (98 to 103 atoms): 268 to 315 s each on 16 vCPUs (AMD EPYC, Intel Xeon).", "r²SCAN optical spectrum in VASP, 4 runs (98 to 103 atoms): 657 to 753 s each on 16 vCPUs (AMD EPYC, Intel Xeon)."]}